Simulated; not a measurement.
{"formula": "CaFeRuSi2", "space_group": "I-4m2", "property": "Mössbauer parameters", "of": {"nucleus": "99Ru"}, "method": {"name": "r²SCAN", "program": "dft", "known_error": "In our tests its isomer shifts missed 11 measured ones by 0.06 mm/s on average, of a range of 1.9."}, "notes": ["The parameters are for atoms at rest. Velocities are for the γ ray of 89.4 keV. The coupling is eQVzz, for the excited level's tabulated quadrupole moment Q of +231 mb (Stone, IAEA, INDC(NDS)-0833, 2021).", "The hyperfine field rests on the calculated magnetic order, leaves out its orbital and dipolar parts, which can be as large, and isn't given as a value. In our tests on two oxides, with parallel spins, it was 0.9 and 2.9 times the measured one.", "The isomer shift is against Ru metal, from the density at the nucleus by a straight line that is fitted to the measured shifts of 11 sites. Four of those are complex ions, which we calculated in salts of our own choice. We haven't compared this nucleus's calculated couplings with measured ones.", "The gradients are those of the magnetic state, whose order, uneven filling of the orbitals or slight distortion can give a site a gradient or an asymmetry that the structure's symmetry forbids.", "The remaining notes are on the crystal's structure and ground state.", "r²SCAN puts the magnetic metals Cr, Fe and Co too low in energy beside many of their compounds, so one that has been made can seem unstable, most of all where that element is among its competing phases.", "r²SCAN can give a metal moments that are too large, or that the real one lacks, and can choose the wrong order."], "structure": {"cell": {"a": 3.957, "c": 10.382}, "sites": [["Ca", "2a", 0, 0, 0], ["Fe", "2c", 0, 0.5, 0.25], ["Ru", "2d", 0, 0.5, 0.75], ["Si", "4e", 0, 0, 0.3777]], "relaxed_in": "r²SCAN", "starting_structure": "a calculated one from the Alexandria database"}, "values": {"sites": {"Ru": {"isomer_shift_mm_per_s": -0.25, "quadrupole_coupling_mm_per_s": 0.04, "Vzz_1e21_V_per_m2": 0.52, "asymmetry": 0, "Vzz_axis": "along c", "contact_hyperfine_field_T": null}}}, "ground_state": {"method": "r²SCAN", "program": "dft", "energy_above_hull_meV_per_atom": 26, "magnetic_order": "ferromagnetic"}, "notes_on_the_results": {"notes": ["At Ru the calculation gives a contact hyperfine field of −13.6 T, counted as positive along the crystal's net spin moment.", "By Löwdin's projections, Ru's d orbitals hold 7.54 electrons, and dxy + dx²−y² − (dxz + dyz)/2 − dz² is −0.08, with z along the axis of Vzz. These counts move charge from anions to cations, so they compare only between sites with like neighbours, and to about 0.03 electron. A positive imbalance makes Vzz more positive, but uneven p orbitals, which aren't counted, often outweigh it."]}, "run_times": {"this_property": ["r²SCAN single point with electric field gradients (5 atoms, 5,400 k-points, spin-polarised): 51 s on 16 vCPUs (AMD EPYC).", "r²SCAN single point with electric field gradients (5 atoms, 2,304 k-points, spin-polarised): 83 s on 4 vCPUs (AMD EPYC).", "r²SCAN single point (5 atoms, 2,304 k-points, spin-polarised): 2.0 min on 4 vCPUs (Intel Xeon).", "Together these used 27 vCPU-minutes."]}}